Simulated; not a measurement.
{"formula": "Ti3TaC4", "space_group": "Cmmm", "property": "surface energy and work function", "of": {"face": "(1 1 0)", "termination": "half a plane of Ti, with 2 C at 1.25 Å beneath it as cut"}, "method": {"name": "r²SCAN on a slab", "program": "dft", "known_error": "In our r²SCAN tests, work functions were 0.2 eV too low on average and up to 0.7 (37 faces of 16 crystals), and five elements' mean surface energies within 21% of measurement; compounds' are untested."}, "notes": ["The surface stress is rough: in our test on one face of a metal, it went from 0.8 to 1.9 N/m with the mesh and the thickness.", "The cut leaves half of one plane on each side, and a face that ends in a whole plane can have very different values.", "The slab is bare and stoichiometric. A learned potential (PET-OMat) chose its cut and starting positions, from which r²SCAN relaxed it. A reconstruction may have been missed, and no other thickness was tried.", "The values leave out spin–orbit coupling."], "values": {"surface_energy_J_per_m2": 4.09, "work_function_eV": 2.82, "tensile_surface_stress_averaged_over_directions_N_per_m": -0.9, "outer_atoms_move_out_from_slab_middle_A": {"Ti": -0.25}}, "structure": {"cell": {"a": 6.172, "b": 8.722, "c": 3.09}, "sites": [["Ti", "2a", 0, 0, 0], ["Ti", "4f", 0.25, 0.25, 0.5], ["Ta", "2b", 0.5, 0, 0], ["C", "4h", 0.2478, 0, 0.5], ["C", "4i", 0, 0.249, 0]], "relaxed_in": "r²SCAN", "starting_structure": "a calculated one from the Alexandria database", "slab": {"atoms": 48, "thickness_A": 15.1, "surface_cell": {"a": 5.34, "b": 6.18, "gamma": 90.0}}}, "ground_state": {"method": "r²SCAN", "program": "dft", "energy_above_hull_meV_per_atom": 3, "magnetic_order": "none"}, "notes_on_the_results": {"notes": ["The cut breaks 42.4 Ti–Ti (3.09 Å), 36.3 Ti–C (2.17 to 2.18 Å) and 18.2 Ti–Ta (3.09 Å) bonds per nm², for the two new faces together."]}, "run_times": {"this_property": ["The learned potential PET-OMat, first guess at the structure, which DFT may not use (8 atoms): 13 s on 4 vCPUs (AMD EPYC).", "The learned potential PET-OMat, screening and relaxations of candidate slabs, 3 runs (at most 112 atoms): from 26 s (1 face) to 2.1 min (13 faces) on 16 vCPUs (AMD EPYC), summing to 3.6 min.", "r²SCAN relaxation in a fixed cell, 3 runs (cell with vacuum): from 20 s (24 atoms, 72 k-points, 4 steps) to 97 s (48 atoms, 42 k-points, 5 steps) on 16 vCPUs (AMD EPYC), summing to 2.3 min.", "r²SCAN single point, 6 runs: from 17 s (8 atoms, 2,430 k-points) to 1.9 min (48 atoms, 99 k-points, cell with vacuum) on 16 vCPUs (AMD EPYC), summing to 4.1 min.", "Together these used 2.7 vCPU-hours.", "These runs were for 3 cuts of its faces together."]}}